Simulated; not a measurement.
{"formula": "Sc2GeSe4", "space_group": "Fd-3m", "property": "point defect", "of": {"defect": "Mg on Sc's site"}, "method": {"name": "HSE06 supercell at one k-point, with the atoms held where r²SCAN+rVV10 left them after a search in PBEsol, and corrected for its size", "program": "VASP 6.6.1, with our DFT code for the band gap and the permittivities, and pydefect 0.10.1 for the correction"}, "notes": ["Charges from +1 to −1 were calculated, in a supercell of 56 atoms whose images lie 11.3 Å apart. There, at one mean-value k-point, away from Γ, VASP relaxed eight defect structures with PBEsol, and then, with r²SCAN+rVV10, the best at each charge that the defect held. A relaxation stops, often at its first step in the second functional, once it is predicted to gain under 4 meV more in the first or 8 meV in the second, and that gain is counted. One that runs out of steps may have up to 50 meV left. The size correction (after Kumagai and Oba) uses a static permittivity of 21.", "Only the nearest neighbours are listed, so longer bonds may be left out.", "A shallow level's depth isn't the hybrid's own, since the model takes its mass and permittivity from the study in r²SCAN."], "caution": "Some of these results are doubtful; see the notes after them.", "values": {"host_band_gap_eV": 1.25, "stable_charges": [0, -1], "transition_levels": [{"charges": "0/-1", "above_valence_band_eV": 0.01, "below_conduction_band_eV": 1.23, "kind": "shallow acceptor"}]}, "structure": {"origin_choice": 2, "cell": {"a": 11.253}, "sites": [["Sc", "16c", 0, 0, 0], ["Ge", "8b", 0.375, 0.375, 0.375], ["Se", "32e", 0.2402, 0.2402, 0.2402]], "relaxed_in": "r²SCAN+rVV10", "starting_structure": "a calculated one from the Open Quantum Materials Database"}, "ground_state": {"method": "r²SCAN+rVV10", "program": "our DFT code", "energy_above_hull_meV_per_atom": 88, "magnetic_order": "none"}, "notes_on_the_results": {"notes": ["VASP then ran HSE06 on two of the defect's structures and on the perfect cell, with the atoms held. Those are the states that were stable in r²SCAN or might become so, and the hybrid hasn't tested any other charge. The valence-band top is the perfect cell's highest level, moved by r²SCAN's step from its k-point to the true top, and the gap of 1.2 eV is HSE06's by our DFT code.", "As the Fermi level rises through the gap, the defect's charge goes from 0 to −1. (0/−1) is shallow: no deeper state of its hole was found, and a hydrogen-like model with a calculated band mass of 0.49 free-electron masses binds it by roughly 0.015 eV. No positive state was found to be stable in the gap.", "Counting from the valence-band top, the study from r²SCAN+rVV10's energies, in the same gap, has (0/−1) shallow, about 0.015 eV from the valence-band top by a hydrogen-like model.", "At a charge of −1, it has 6 Se at 2.72 Å, where Sc had 6 Se at 2.71 Å.", "In HSE06 some of the charge is in a band at a charge of 0, so that state is left out.", "These further numbers aren't settled. A state at a charge of 0 isn't counted, since some of the charge is in a band. If it is counted, then by HSE06's own states, at 0 and −1, (0/−1) lies 0.05 eV above the valence-band top. The energy of so spread a hole depends on the cell. At its one k-point, the perfect crystal's highest filled level lies 0.20 eV below the valence-band top, and the hole gains up to 0.09 eV by exchange with itself.", "The remaining notes are on the crystal's structure and ground state.", "Another structure of this formula, one built by analogy in space group Pnma, lies 16 meV per atom below the crystal.", "At its size, the gap in r²SCAN+rVV10 is typically 20 to 40% too narrow, by our tests, and can be under half the real one."], "on_the_method": {"known_error": "Only two deep acceptors' levels were checked, which were 0.06 and 0.13 eV deeper than measured."}}, "run_times": {"this_property": ["Our DFT code, r²SCAN single point, 2 runs (14 atoms): 8 s (3×3×3 k-mesh) and 10 s (5×5×5 k-mesh) on 4 vCPUs (AMD EPYC).", "Our DFT code, r²SCAN single point with band energies, 3 runs (14 atoms, 4×4×4 k-mesh): from 12 s (bands at 15 k-points) to 16 s (bands at 33 k-points) on 4 vCPUs (AMD EPYC), summing to 42 s.", "Our DFT code, HSE06 single point with band energies (14 atoms, 4×4×4 k-mesh, bands at 2 k-points): 1.9 min on 16 vCPUs (AMD EPYC).", "Our DFT code, r²SCAN single point with band energies (14 atoms, 4×4×4 k-mesh, bands at 4 k-points): 9 s on 4 vCPUs (AMD EPYC).", "Our DFT code, r²SCAN DFPT Γ-point phonons, permittivity and Born charges with their ground state (14 atoms, 4×4×4 k-mesh, 6×6×6 k-mesh for the density and further k-points of its own for the field's response): 73 s on 16 vCPUs (AMD EPYC).", "pydefect, finite-size charge corrections, 8 runs: 2 s each on 4 vCPUs, summing to 16 s.", "Its runs, timed or not, include those on the perfect crystal, and the semilocal search for the defect's structures."]}}